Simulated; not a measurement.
{"fragment": "CO", "formula": "CO", "covered_by": "CO*, 8 in the cell, or 7.9 a nm²", "face": "Ru(0001)", "about": "Part of a network of reactions for the thermal atomic layer deposition of Ru on itself. The slab was cut from the crystal at rev-vdW-DF2's lattice (a = 2.711, c = 4.276 Å), and is 6.4 Å thick, with its lowest 50% of atoms held. In rev-vdW-DF2's tests of this slab with Cl, CO and an adatom, a finer k-mesh than the energies' moved an energy of adsorption by up to 0.01 eV (0.5%), a wider cell (where the site was the same) by 0.01 eV (0.6%), and more held layers by 0.07 eV (3.3%), where the percentages are of those energies' mean size.", "method": "Plane-wave PAW DFT in our DFT code. rev-vdW-DF2 made the structures and vibrations, from starts that learned potentials proposed, and r²SCAN+rVV10, optB88-vdW and RPBE are single points on those structures. optB88-vdW is close kin to rev-vdW-DF2, so their agreement shows little. RPBE has no dispersion, so it binds large fragments too weakly, to the slab and to each other. A star marks what is adsorbed. Energies are electronic, with no zero-point energy unless they say so. PET-MAD ran with D3 dispersion. The slab is Ru64, with its lowest 32 atoms held, in a cell of 1.02 nm² by 22.5 Å, with a dipole correction. Its k-mesh is 2×2 shifted for structures and 3×3 shifted for energies, which are extrapolated from a Gaussian smearing of 0.2 eV. Each energy had a search for lower electronic states. rev-vdW-DF2's also tested for a magnet, and the other methods have spin only where it found one. In a bond or a structure the slab's atoms are marked (s) and the layer's (l), and z is from the slab's highest atom under the layer alone. Atoms count as bonded within 1.22 times the sum of their covalent radii plus 0.1 Å, and hollows of different stacking aren't told apart. Wavenumbers are with the slab held still, so by the reduced mass the stretch of a bond to one of its atoms is too low, by up to about half where that atom is much the lighter. The layer is held still too, so the stretch of a heavy atom's bond to one of its light atoms can be several times too low. The layer's copies are spectators, and whatever the equation names is added to them. Every structure has that same count, which stay whole on the slab but are arranged anew, and its energy is taken against the layer alone, as its own search arranged it, which needn't be the lowest way. What is added can squeeze the spectators into the rest of a small cell, which can cost more than on a wide face at this coverage. Only a metal atom that is added, bare or in a complex, may bond to spectators, and not if one of its ligands is their like. Any other bond to one counts as another species, and so as another step. Whether such a layer would form, or last at a process's temperature, isn't tested here.", "the_layer_alone_in_rev-vdW-DF2": {"copies_by_their_bonds": {"C to 1 Ru": 8}}, "known_errors": ["Against 9 binding energies of H, O and small molecules on Ru, Rh and Ir, derived from measurements, the mean absolute error was 0.33 eV (29% of the mean size) in rev-vdW-DF2, 0.49 (43%) in r²SCAN+rVV10, 0.33 (29%) in optB88-vdW and 0.29 (25%) in RPBE. In rev-vdW-DF2, all of them were too strong. RPBE's error is mostly that of NH₃ and two alkanes, which it binds too weakly or not at all. In rev-vdW-DF2, 7 differences between them of over 0.2 eV (0.61 on average) were 25% off, and 100% had the right sign. So rev-vdW-DF2 missed our pass mark (0.2 eV and 25%, with differences under 50% off and 85% right in sign). Trends between faces are barely tested. No measured case had a halogen, a precursor or a large ligand, or was on Mo or a compound.", "That check is of clean faces. Among spectators only two values were checked, water's binding among O on Ru and CO's barrier to burning among O on Rh (with 0.44 of a layer, against the measured 0.5), and the mean absolute error was 0.18 eV (20% of the mean size) in rev-vdW-DF2, 0.33 (37%) in r²SCAN+rVV10, 0.18 (21%) in optB88-vdW and 0.27 (30%) in RPBE. These are too few for a pass.", "A lower arrangement may exist. A fragment that is no step's reactant has seldom had such a start.", "Of 161 random states and tops on covered faces, a search twice as long from another seed found one lower by over 0.1 eV for 29 (18%), by 1.12 eV at most, and only a higher one for 25. It found one for 1 of the 2 that had none.", "In 14 random cases with no spin in the narrower cells, VASP's r²SCAN+rVV10 gave the saddles' heights over their two ends within 0.008 eV of this program's on average (1.0% of their mean size), and 0.04 eV at worst."], "search": "The learned potential PET-MAD relaxed 56 starts, and then 32 changes to the lowest. Another learned potential relaxed the lowest again. DFT relaxed 5 of the proposed structures.", "reaction": "CO(g) → CO*", "its_energy_eV": {"covered": {"rev-vdW-DF2": -1.77, "r²SCAN+rVV10": -1.89, "optB88-vdW": -1.63, "RPBE": -0.88, "range": "1.01 eV, 65% of their mean size (0.26 eV without RPBE)", "signs": "agree"}, "clean": {"rev-vdW-DF2": -2.03, "r²SCAN+rVV10": -2.22, "optB88-vdW": -1.99, "RPBE": -1.65}}, "rise_from_the_clean_face_eV": {"rev-vdW-DF2": 0.26, "r²SCAN+rVV10": 0.33, "optB88-vdW": 0.36, "RPBE": 0.77, "range": "0.51 eV, 119% of their mean size (0.10 eV without RPBE)", "signs": "agree"}, "in_rev-vdW-DF2": {"bonded": "C to 3 Ru", "bonded_on_the_clean_face": "C to 1 Ru", "bonds_to_the_slab_Å": {"C1–Ru(s)": [2.04, 2.07, 2.47]}, "own_bonds_Å": {"C1–O2": 1.18}, "bader_charge_e": -0.37, "bader_charges_e": {"C1": 0.66, "O2": -1.03}, "work_function_eV": {"the_layer_alone": 6.34, "with_it": 6.55}, "wavenumbers_cm-1": "56 189 284 315 377 1764", "to_the_nearest_spectators_Å": ["C1–C(l) 2.80", "O2–C(l) 3.28", "C1–C(l) 3.63"], "structure_Å": "C1 0.00 0.00 1.46; O2 0.14 0.23 2.62; Ru(s) -1.40 -0.45 0.05; Ru(s) 1.31 -0.46 -0.07; Ru(s) -0.04 1.91 -0.10; C(l) -2.79 0.23 1.41; C(l) 2.32 2.51 1.74; C(l) 2.19 -2.88 1.82"}, "run_times": ["a search for a fragment's layers with the learned potential PET-MAD (104 atoms): 2,716 s on 16 vCPUs (AMD EPYC).", "anneals by molecular dynamics, and relaxations with a learned potential, and not DFT (80 atoms): 136 s on one shared H100.", "relaxations with a learned potential, and not DFT, 2 runs (80 to 82 atoms): 2 to 3 s each on one shared H100.", "rev-vdW-DF2 relaxation of a slab in our DFT code, 9 runs (80 to 82 atoms): 74 to 233 s each on 16 vCPUs (AMD EPYC, Intel Xeon).", "rev-vdW-DF2 single point on a slab in our DFT code, with a search for lower electronic states, 4 runs (80 to 82 atoms): 24 to 432 s each on 16 vCPUs (AMD EPYC, Intel Xeon).", "a search for a fragment's poses with the learned potential PET-MAD (66 atoms): 100 s on 16 vCPUs (AMD EPYC).", "a search for a fragment's poses among spectators with the learned potential PET-MAD (82 atoms): 198 s on 16 vCPUs (AMD EPYC).", "r²SCAN+rVV10 single point on a slab in our DFT code, with a search for lower electronic states, 2 runs (80 to 82 atoms): 116 to 312 s each on 16 vCPUs (AMD EPYC, Intel Xeon).", "optB88-vdW single point on a slab in our DFT code, with a search for lower electronic states, 2 runs (80 to 82 atoms): 41 to 65 s each on 16 vCPUs (AMD EPYC).", "RPBE single point on a slab in our DFT code, with a search for lower electronic states, 2 runs (80 to 82 atoms): 36 to 105 s each on 16 vCPUs (AMD EPYC, Intel Xeon).", "rev-vdW-DF2 force constants of an adsorbate by finite differences in our DFT code (82 atoms): 333 s on 16 vCPUs (Intel Xeon)."]}